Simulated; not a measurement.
{"material": "HfNi₂Si₂ on Ge(001)", "family": "metallic compounds on silicon and germanium", "design": {"semiconductor": "Ge", "face": "(001)", "contact": "HfNi2Si2"}, "name": "HfNi₂Si₂ on Ge(001)", "semiconductor": "Ge", "semiconductor_face": "(001)", "contact": "HfNi2Si2", "contact_structure": "relaxed from COD 1539240", "contact_space_group": "I4/mmm", "spin": "none, so any magnetic order is left out", "terminating_element": null, "segregated_element": null, "method": "Periodic cells of alternating semiconductor and contact, each with two interfaces and its own orientation of the contact, which takes the strain. The learned potential PET-MAD chose each cell's endings and arrangement. Our DFT code then relaxed all but the semiconductor's middle in r²SCAN (PAW, 480 eV). A barrier joins r²SCAN's Fermi level to the bulk's HSE06 band edges through the electrostatic potential in that middle, with spin–orbit coupling in the valence edge. It and the interface energy are means of the cell's two interfaces. The interface energy is against the bulk semiconductor and the strained contact, whose strain energy is the learned potential's, at the chemical potentials given, which are in the middle of any range that is left free, and against the pure element for any added atoms. That with no reservoir has each cell at the potentials that favour it least, of those that the two crystals allow. A relaxation has settled once its forces are under 0.12 eV/Å and the next step promises under 0.03 eV, or once they are under 0.35 eV/Å and two steps have gained under 0.03 eV.", "check_against_measurements": {"summary": "This method failed its comparison with measurements on such contacts. Against published barriers of 12 compound contacts on Si and Ge, half of them sputtered nitrides and most with one reading, it was 0.30 eV off (root mean square). The difference between two contacts was 0.36 eV off, which is worse than the 0.26 eV of predicting none, and had the right sign in only 7 of 18 pairs that differ by 0.2 eV or more. Three of the nitrides, including the worst miss, had an amorphous layer at the interface, which the calculation lacks, but it fails without them too. SiGe and interface energies are unchecked. So these values are this method's, and aren't known to be a real contact's.", "properties": {}}, "known_limit": "In the comparison with measurements, six of the seven contacts on Ge whose electron barriers were calculated under 0.35 eV measure 0.49 to 0.60 eV. So a low calculated electron barrier on Ge, or a high one for holes, is probably not a real contact's.", "notes": ["with one cell, the barrier is that of the arrangement found, and another search could give a different one", "every interface is clean and at 0 K; the search lets the outer 3 to 4 Å of each crystal mix, which for a reactive metal can take up most or all of the contact, as that may be only 11 Å thick", "the search is short and can miss the lowest arrangement, and the barriers have no image lowering or band bending", "the k-mesh is shifted to leave out the zone's centre, so states at a band's very edge aren't sampled; a negative barrier means that the Fermi level lies in the band, and its size is rough", "VASP supplied the band edges' small steps from the k-mesh to the true extrema, and the spin–orbit shift"], "electron_barrier_eV": 0.46, "hole_barrier_eV": 0.2, "hse06_band_gap_eV": 0.65, "interface_energy_J_per_m2": 1.23, "interface_energy_with_no_reservoir_J_per_m2": 3.0, "values_are": "means over the cells", "cells_without_a_result": 0, "barrier_standard_error_eV": 0.14, "barrier_standard_error_is": "from the 0.14 eV by which such a contact's cells usually scatter", "chemical_potentials_against_the_elements_eV": {"Ge": 0.0, "Hf": -1.29, "Ni": -0.65, "Si": -0.65}, "cells": [{"contact_face": "(001)", "contact_strains_percent": [-3.6, -3.6], "area_angstrom2": 64.4, "formula": "Ge66Hf20Ni30Si28", "electron_barrier_eV": 0.46, "hole_barrier_eV": 0.2, "interface_energy_J_per_m2": 1.23, "k_mesh": [4, 4, 1], "largest_force_eV_per_angstrom": 0.086, "relaxation_settled": true, "thickest_mixed_layer_angstrom": 0.9, "contact_atoms": 78, "contact_atoms_over_3.6_angstrom_from_the_semiconductors": 52, "structure_from_the_learned_potential": {"lattice_angstrom": [[8.027, 0.0, 0.0], [0.0, 8.027, 0.0], [-0.814, -3.838, 39.167]], "species": ["Ni", "Ni", "Ni", "Ni", "Ni", "Ni", "Ni", "Ni", "Ni", "Ni", "Si", "Si", "Si", "Si", "Ge", "Hf", "Hf", "Hf", "Hf", "Hf", "Ge", "Ge", "Ge", "Ge", "Ge", "Ge", "Ge", "Ge", "Ge", "Ge", "Ge", "Ge", "Ge", "Ge", "Ge", "Ge", "Ge", "Ge", "Ge", "Ge", "Ge", "Ge", "Ge", "Ge", "Ge", "Ge", "Ge", "Ge", "Ge", "Ge", "Ge", "Ge", "Ge", "Ge", "Ge", "Ge", "Ge", "Ge", "Ge", "Ge", "Ge", "Ge", "Ge", "Ge", "Ge", "Ge", "Ge", "Ge", "Ge", "Ge", "Ge", "Ge", "Ge", "Ge", "Ge", "Ge", "Ge", "Ge", "Ge", "Ge", "Ge", "Ge", "Ge", "Ge", "Hf", "Hf", "Hf", "Hf", "Hf", "Ge", "Si", "Si", "Si", "Si", "Ni", "Ni", "Ni", "Ni", "Ni", "Ni", "Ni", "Ni", "Ni", "Ni", "Si", "Si", "Si", "Si", "Si", "Hf", "Hf", "Hf", "Hf", "Hf", "Si", "Si", "Si", "Si", "Si", "Ni", "Ni", "Ni", "Ni", "Ni", "Ni", "Ni", "Ni", "Ni", "Ni", "Si", "Si", "Si", "Si", "Si", "Hf", "Hf", "Hf", "Hf", "Hf", "Si", "Si", "Si", "Si", "Si"], "cartesian_positions_angstrom": [[3.024, 0.715, -13.955], [3.814, 3.112, -13.933], [2.207, 6.319, -13.927], [5.431, 7.916, -13.91], [0.584, 1.555, -13.896], [7.816, 7.125, -13.902], [1.372, 3.899, -13.889], [4.624, 5.515, -13.893], [6.253, 2.326, -13.876], [7.033, 4.697, -13.849], [1.43, 7.98, -12.639], [2.996, 4.689, -12.591], [4.616, 1.505, -12.6], [6.207, 6.312, -12.516], [7.846, 3.104, -12.164], [6.986, 0.651, -11.546], [3.801, 7.117, -11.565], [0.637, 5.589, -11.607], [5.362, 3.896, -11.482], [2.287, 2.295, -11.405], [1.3, 7.884, -10.303], [2.998, 4.837, -10.217], [4.676, 1.538, -10.209], [6.369, 6.07, -10.075], [5.895, 3.831, -8.732], [6.151, 8.115, -8.693], [1.964, 3.384, -8.46], [2.062, 0.799, -8.237], [7.915, 3.982, -7.228], [4.006, 3.944, -7.125], [4.14, 8.029, -7.155], [0.011, 0.1, -7.039], [4.001, 5.996, -5.729], [4.058, 1.977, -5.658], [0.008, 6.013, -5.743], [-0.036, 2.082, -5.64], [6.02, 2.007, -4.257], [6.02, 6.02, -4.257], [2.007, 2.007, -4.257], [2.007, 6.02, -4.257], [6.02, 4.013, -2.838], [6.02, 8.027, -2.838], [2.007, 4.013, -2.838], [2.007, 8.027, -2.838], [0.0, 0.0, -1.419], [0.0, 4.013, -1.419], [4.013, 0.0, -1.419], [4.013, 4.013, -1.419], [0.0, 2.007, 0.0], [0.0, 6.02, 0.0], [4.013, 2.007, 0.0], [4.013, 6.02, 0.0], [2.007, 6.02, 1.419], [2.007, 2.007, 1.419], [6.02, 6.02, 1.419], [6.02, 2.007, 1.419], [2.007, 8.027, 2.838], [2.007, 4.013, 2.838], [6.02, 8.027, 2.838], [6.02, 4.013, 2.838], [4.013, 4.013, 4.257], [4.013, 0.0, 4.257], [8.027, 4.013, 4.257], [8.027, 0.0, 4.257], [3.994, 6.018, 5.686], [4.024, 2.011, 5.716], [8.021, 6.01, 5.607], [8.024, 2.014, 5.732], [6.067, 5.944, 7.03], [1.929, 6.053, 7.059], [2.025, 2.035, 7.176], [6.01, 2.017, 7.204], [6.019, 7.909, 8.458], [2.0, 4.1, 8.546], [1.873, -0.01, 8.576], [6.124, 4.066, 8.653], [3.958, 7.227, 9.649], [4.039, 4.652, 9.879], [7.897, 7.936, 10.124], [0.118, 4.207, 10.162], [7.653, 1.958, 11.489], [1.339, 6.468, 11.618], [3.015, 3.187, 11.635], [4.722, 0.131, 11.714], [3.724, 5.714, 12.837], [0.651, 4.116, 12.915], [2.208, 0.898, 12.975], [7.053, 7.364, 12.967], [5.371, 2.428, 13.023], [6.194, 4.912, 13.581], [7.833, 1.697, 13.932], [1.393, 6.51, 14.014], [3.017, 3.316, 14.013], [4.581, 0.032, 14.051], [7.006, 3.314, 15.267], [7.786, 5.686, 15.295], [4.64, 4.112, 15.309], [1.387, 2.495, 15.314], [6.221, 0.886, 15.317], [5.426, 6.458, 15.316], [0.58, 0.095, 15.329], [3.805, 1.688, 15.348], [2.196, 4.9, 15.349], [2.987, 7.296, 15.368], [3.816, 5.69, 16.673], [0.573, 4.093, 16.655], [5.425, 2.503, 16.652], [2.186, 0.894, 16.67], [7.009, 7.294, 16.657], [4.604, 0.088, 17.802], [1.397, 6.499, 17.803], [6.212, 4.897, 17.802], [2.998, 3.291, 17.803], [7.812, 1.681, 17.802], [3.805, 5.7, 18.958], [0.591, 4.088, 18.947], [5.409, 2.49, 18.945], [2.195, 0.882, 18.956], [7.011, 7.303, 18.948], [5.409, 6.503, 20.296], [2.196, 4.894, 20.288], [7.013, 3.288, 20.293], [3.804, 1.686, 20.289], [0.588, 0.079, 20.29], [3.001, 7.305, 20.297], [7.814, 5.695, 20.289], [4.609, 4.093, 20.294], [1.393, 2.487, 20.297], [6.21, 0.884, 20.291], [4.606, 0.084, 21.638], [1.392, 6.498, 21.627], [6.213, 4.896, 21.638], [3.002, 3.29, 21.63], [7.814, 1.682, 21.641], [5.411, 2.493, 22.781], [2.199, 0.882, 22.778], [7.011, 7.303, 22.78], [3.798, 5.7, 22.779], [0.593, 4.085, 22.781], [4.624, 0.08, 23.93], [1.379, 6.51, 23.912], [6.214, 4.906, 23.928], [3.011, 3.276, 23.916], [7.8, 1.669, 23.934]]}, "structure_relaxed_in_r2scan": {"lattice_angstrom": [[8.027, 0.0, 0.0], [0.0, 8.027, 0.0], [-0.803, -3.834, 39.196]], "species": ["Ni", "Ni", "Ni", "Ni", "Ni", "Ni", "Ni", "Ni", "Ni", "Ni", "Si", "Si", "Si", "Si", "Ge", "Hf", "Hf", "Hf", "Hf", "Hf", "Ge", "Ge", "Ge", "Ge", "Ge", "Ge", "Ge", "Ge", "Ge", "Ge", "Ge", "Ge", "Ge", "Ge", "Ge", "Ge", "Ge", "Ge", "Ge", "Ge", "Ge", "Ge", "Ge", "Ge", "Ge", "Ge", "Ge", "Ge", "Ge", "Ge", "Ge", "Ge", "Ge", "Ge", "Ge", "Ge", "Ge", "Ge", "Ge", "Ge", "Ge", "Ge", "Ge", "Ge", "Ge", "Ge", "Ge", "Ge", "Ge", "Ge", "Ge", "Ge", "Ge", "Ge", "Ge", "Ge", "Ge", "Ge", "Ge", "Ge", "Ge", "Ge", "Ge", "Ge", "Hf", "Hf", "Hf", "Hf", "Hf", "Ge", "Si", "Si", "Si", "Si", "Ni", "Ni", "Ni", "Ni", "Ni", "Ni", "Ni", "Ni", "Ni", "Ni", "Si", "Si", "Si", "Si", "Si", "Hf", "Hf", "Hf", "Hf", "Hf", "Si", "Si", "Si", "Si", "Si", "Ni", "Ni", "Ni", "Ni", "Ni", "Ni", "Ni", "Ni", "Ni", "Ni", "Si", "Si", "Si", "Si", "Si", "Hf", "Hf", "Hf", "Hf", "Hf", "Si", "Si", "Si", "Si", "Si"], "cartesian_positions_angstrom": [[3.012, 0.707, -13.972], [3.798, 3.108, -13.944], [2.203, 6.322, -13.931], [5.415, 7.926, -13.929], [0.574, 1.539, -13.933], [7.811, 7.126, -13.914], [1.368, 3.899, -13.934], [4.602, 5.515, -13.906], [6.227, 2.324, -13.915], [7.015, 4.704, -13.884], [1.419, 7.985, -12.659], [2.972, 4.676, -12.614], [4.606, 1.511, -12.618], [6.188, 6.319, -12.57], [7.833, 3.091, -12.287], [6.966, 0.655, -11.54], [3.79, 7.114, -11.558], [0.608, 5.574, -11.631], [5.367, 3.918, -11.497], [2.267, 2.284, -11.431], [1.259, 7.88, -10.307], [2.955, 4.82, -10.219], [4.641, 1.557, -10.225], [6.326, 6.151, -10.107], [5.926, 3.875, -8.754], [6.187, 8.18, -8.658], [2.017, 3.338, -8.413], [2.044, 0.744, -8.238], [7.943, 3.983, -7.244], [4.051, 3.944, -7.108], [4.154, 8.037, -7.159], [0.018, 0.081, -6.994], [3.998, 6.003, -5.724], [4.062, 1.975, -5.653], [0.012, 5.99, -5.728], [-0.04, 2.087, -5.641], [6.02, 2.007, -4.257], [6.02, 6.02, -4.257], [2.007, 2.007, -4.257], [2.007, 6.02, -4.257], [6.02, 4.013, -2.838], [6.02, 8.027, -2.838], [2.007, 4.013, -2.838], [2.007, 8.027, -2.838], [0.0, 0.0, -1.419], [0.0, 4.013, -1.419], [4.013, 0.0, -1.419], [4.013, 4.013, -1.419], [0.0, 2.007, 0.0], [0.0, 6.02, 0.0], [4.013, 2.007, 0.0], [4.013, 6.02, 0.0], [2.007, 6.02, 1.419], [2.007, 2.007, 1.419], [6.02, 6.02, 1.419], [6.02, 2.007, 1.419], [2.007, 8.027, 2.838], [2.007, 4.013, 2.838], [6.02, 8.027, 2.838], [6.02, 4.013, 2.838], [4.013, 4.013, 4.257], [4.013, 0.0, 4.257], [8.027, 4.013, 4.257], [8.027, 0.0, 4.257], [3.993, 6.017, 5.69], [4.019, 2.015, 5.706], [8.017, 6.01, 5.603], [8.022, 2.014, 5.735], [6.068, 5.939, 7.032], [1.921, 6.052, 7.054], [2.028, 2.029, 7.17], [6.001, 2.043, 7.183], [6.004, 7.931, 8.406], [1.962, 4.098, 8.529], [1.855, -0.018, 8.574], [6.099, 4.066, 8.668], [3.971, 7.279, 9.642], [3.994, 4.699, 9.834], [7.854, 7.873, 10.077], [0.09, 4.157, 10.174], [7.695, 1.877, 11.514], [1.365, 6.46, 11.633], [3.052, 3.196, 11.627], [4.748, 0.136, 11.716], [3.738, 5.732, 12.841], [0.641, 4.098, 12.912], [2.215, 0.903, 12.966], [7.064, 7.36, 12.952], [5.396, 2.442, 13.041], [6.197, 4.923, 13.695], [7.844, 1.696, 13.976], [1.397, 6.505, 14.025], [3.033, 3.339, 14.022], [4.585, 0.03, 14.066], [7.015, 3.309, 15.29], [7.802, 5.691, 15.323], [4.636, 4.116, 15.342], [1.402, 2.499, 15.314], [6.22, 0.889, 15.32], [5.428, 6.475, 15.34], [0.588, 0.089, 15.337], [3.8, 1.692, 15.339], [2.205, 4.906, 15.351], [2.992, 7.307, 15.377], [3.813, 5.702, 16.678], [0.586, 4.094, 16.658], [5.425, 2.502, 16.649], [2.187, 0.897, 16.669], [7.015, 7.303, 16.659], [4.608, 0.084, 17.826], [1.396, 6.502, 17.83], [6.217, 4.9, 17.834], [3.006, 3.298, 17.82], [7.811, 1.693, 17.818], [3.807, 5.706, 18.981], [0.593, 4.087, 18.969], [5.412, 2.492, 18.963], [2.192, 0.886, 18.975], [7.014, 7.31, 18.968], [5.412, 6.509, 20.308], [2.196, 4.897, 20.295], [7.014, 3.291, 20.309], [3.803, 1.69, 20.292], [0.589, 0.085, 20.305], [3.002, 7.309, 20.306], [7.813, 5.698, 20.293], [4.609, 4.095, 20.296], [1.395, 2.49, 20.309], [6.21, 0.888, 20.292], [4.605, 0.093, 21.632], [1.391, 6.501, 21.62], [6.21, 4.897, 21.633], [3.006, 3.294, 21.626], [7.813, 1.688, 21.638], [5.414, 2.486, 22.783], [2.192, 0.882, 22.78], [7.008, 7.307, 22.767], [3.803, 5.705, 22.772], [0.591, 4.096, 22.775], [4.613, 0.086, 23.944], [1.386, 6.505, 23.924], [6.211, 4.904, 23.943], [3.013, 3.283, 23.934], [7.801, 1.678, 23.952]]}}], "notes_on_the_results": {"notes": ["the search could add or remove atoms at the chemical potentials given, as if from a reservoir, and the interface energy includes what that gained; had the two crystals been their only source, with pure elements left over, the same cells would give 3.00 J/m², or less if those elements reacted in turn"]}, "run_times": ["structure search with the learned potential PET-MAD (144 atoms): 525 s on 16 vCPUs (Intel Xeon).", "r²SCAN relaxation in our DFT code (144 atoms): 291 s on 16 vCPUs (AMD EPYC).", "r²SCAN single point in our DFT code (144 atoms): 1,821 s on 16 vCPUs (AMD EPYC)."]}